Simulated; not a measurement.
{"formula": "Ba(SeH)F", "space_group": "Amm2", "property": "orbital make-up of the electronic states", "method": {"name": "r²SCAN, with Löwdin's projections of the states", "program": "our DFT code", "known_error": "In our tests on 61 crystals, our DFT code and VASP agreed within 0.05 eV on a centre and 1 point on a share nine times in ten, but another choice of orbitals often changes a share by 10 to 60% of itself, and typically moves a centre by 0.1 eV, or by 0.3 for an early metal's d and 0.7 for a metal's p."}, "notes": ["Our DFT code projects the states on free atoms' orbitals, made orthogonal by Löwdin's method, and our own script averages over energy, so counts and shares are approximate.", "A shell's centre is the mean energy of the middle 80% of its filled states, over all its element's atoms, and its marks are the means around their 10% and 90% points. Its count includes its share of the bonds, so a formally empty shell has one too.", "What a shell has below the lowest energy that is counted, as in the 2s bands of N, O and F, is left out, so its count can be short.", "Energies are from the valence-band top, and states are counted down to −12 eV, or −17 for Ba 5p. A shell may have gaps between its marks, so its centre is a mean and needn't be a level. Weight in a distant band can pull a mark far out, and the centre too.", "The shares of the highest filled and the lowest empty state are means over any states that are degenerate with them. Those within 0.3 eV can differ, since a flatter band nearby can outweigh that state.", "The rest of the states lies in shells that aren't named, such as most elements' outer s, or in no orbital, as between the atoms. Most metals' empty p shells aren't projected on, so their neighbours' counts and shares take in part of that weight.", "The empty d shell of Ba is projected on for the shares, and not for the counts.", "The d shell of Ba is wide enough to take in part of the neighbours' states, so its weight in the filled states can be too high.", "These states are calculated without spin–orbit coupling, which would split Ba 5p and Se 4p.", "The remaining notes are on the crystal's structure and ground state.", "The gap in r²SCAN is typically 20 to 30% too narrow, by our tests."], "structure": {"cell": {"a": 5.07, "b": 4.473, "c": 7.579}, "sites": [["Ba", "2a", 0, 0, 0], ["H", "2b", 0.5, 0, 0.4441], ["Se", "2b", 0.5, 0, 0.6382], ["F", "2a", 0, 0, 0.3323]], "relaxed_in": "r²SCAN", "starting_structure": "a calculated one from the Alexandria database"}, "values": {"filled_shells": {"Ba 5p": {"electrons_per_atom": 6.0, "centre_eV": -11.68, "lower_mark_eV": -12.2, "upper_mark_eV": -11.0}, "H 1s": {"electrons_per_atom": 0.6, "centre_eV": -4.52, "lower_mark_eV": -8.8, "upper_mark_eV": -3.4}, "Se 4p": {"electrons_per_atom": 4.9, "centre_eV": -1.54, "lower_mark_eV": -4.5, "upper_mark_eV": -0.5}, "F 2p": {"electrons_per_atom": 5.8, "centre_eV": -3.76, "lower_mark_eV": -4.3, "upper_mark_eV": -3.3}}, "shares_within_0.3_eV_of_the_valence_band_top_percent": {"Se 4p": 92, "Ba 5d": 4, "F 2p": 1, "the rest": 2}, "shares_within_0.3_eV_of_the_conduction_band_bottom_percent": {"Ba 5d": 38, "H 1s": 16, "Se 4p": 15, "F 2p": 1, "the rest": 30}, "shares_of_the_highest_filled_state_percent": {"Se 4p": 95, "F 2p": 2, "Ba 5d": 2, "the rest": 2}, "shares_of_the_lowest_empty_state_percent": {"Ba 5d": 39, "H 1s": 14, "Se 4p": 13, "the rest": 34}}, "ground_state": {"method": "r²SCAN", "program": "our DFT code", "energy_above_hull_meV_per_atom": 28, "magnetic_order": "none"}, "notes_on_the_results": {"notes": ["The highest energy at which Ba 5p holds most of the states is −11.16 eV, and the next band begins 5.85 eV above that."]}, "run_times": {"this_property": ["Our DFT code, r²SCAN single point with density of states, 2 runs (4 atoms, 245 k-points, 2,475-point k-mesh for the density of states): 24 to 25 s each on 4 vCPUs (Intel Xeon).", "Of these, the runs added for the analysis of the shells (methods run: r²SCAN) used 96 vCPU-seconds.", "Of these, the runs added for the analysis of the band edges (methods run: r²SCAN) used 1.7 vCPU-minutes.", "A calculation may also rest on runs that weren't added for it."]}}